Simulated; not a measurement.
{"formula": "BeAlSiO4(OH)", "space_group": "P2_1/c", "property": "a first look at the mean thermal expansion and, from orthorhombic up, each axis's", "method": {"name": "quasi-harmonic phonons in a learned potential, starting from the crystal as relaxed in r²SCAN", "program": "the learned potential PET-OMat", "settings": {"potential": "PET-OMat"}, "run_in": "PET-OMat", "by_quantity": ["bulk modulus: PET-OMat, Reuss's bound at 300 K, on a structure that the potential relaxed and DFT didn't", "Grüneisen parameter: PET-OMat, quasi-harmonic to first order, on a structure that the potential relaxed and DFT didn't, at 300 K", "heat capacity: PET-OMat, quasi-harmonic to first order, at constant pressure, on a structure that the potential relaxed and DFT didn't, at 300 K", "linear thermal expansion: PET-OMat, quasi-harmonic to first order, on a structure that the potential relaxed and DFT didn't, at 300 K; a mean over directions", "mean linear thermal expansion: PET-OMat, quasi-harmonic to first order, on a structure that the potential relaxed and DFT didn't; a mean over directions"], "in_general": "The potential, not DFT, relaxes the crystal, whose phonons are calculated with it pulled and pushed. Grüneisen's relation gives the expansion, at the volume of 0 K. A potential's phonons can change erratically with strain. Which axis expands most is often wrong. The potential gives the forces and stresses. Our own scripts relax the crystal and take its compliance and force constants by finite differences, phonopy interpolates those, and the scripts sum over the modes.", "caveats": ["This first-order formula was chosen here over the full quasi-harmonic one because it matched measured expansions better, and this crystal may have been among those compared."]}, "structure": {"cell": {"a": 4.632, "b": 14.328, "c": 4.778, "beta": 100.26}, "sites": [["Be", "4e", 0.043, 0.1989, 0.3262], ["Al", "4e", 0.4574, 0.555, 0.2486], ["H", "4e", 0.512, 0.2043, 0.4783], ["Si", "4e", 0.0362, 0.6004, 0.6771], ["O", "4e", 0.0261, 0.7002, 0.8434], ["O", "4e", 0.1517, 0.6229, 0.3789], ["O", "4e", 0.2631, 0.5324, 0.8815], ["O", "4e", 0.2891, 0.0532, 0.8991], ["O", "4e", 0.3789, 0.168, 0.3418]], "relaxed_in": "r²SCAN", "starting_structure": "a measured one from the Crystallography Open Database"}, "values": {"mean_linear_thermal_expansion_at_300_K_by_a_learned_potential_in_10⁻⁶/K": 5.4, "mean_linear_thermal_expansion_from_300_to_1000_K_by_a_learned_potential_in_10⁻⁶/K": 7.5, "mean_Grüneisen_parameter_at_300_K_by_a_learned_potential": 0.83, "thermal_pressure_coefficient_at_300_K_by_a_learned_potential_in_MPa/K": 2.23, "Reuss_bulk_modulus_at_300_K_by_a_learned_potential_in_GPa": "137.5 (and 142.4 at 0 K without vibrations)", "heat_capacity_at_constant_pressure_at_300_K_by_a_learned_potential_in_J/(K·mol_of_atoms)": 14.6, "thermal_expansion_along_a_at_300_K_by_a_learned_potential_in_10⁻⁶/K": null, "thermal_expansion_along_b_at_300_K_by_a_learned_potential_in_10⁻⁶/K": null, "thermal_expansion_along_c_at_300_K_by_a_learned_potential_in_10⁻⁶/K": null}, "notes_on_the_results": {"notes": ["Thermal expansion, quasi-harmonic to first order, in the learned potential PET-OMat, which learned PBE. The potential itself relaxed the crystal, to 8.93 Å³ per atom, and every value here is for that structure, which DFT didn't relax. The phonons are on a dense mesh, with the crystal pulled and pushed a little. This tool gives the axes only where the symmetry is clearly orthorhombic or higher. It leaves out electrons, spins, defects, melting and other changes of phase, and any anharmonicity beyond the modes' shift with strain.", "At 300 K the mean linear coefficient is 5.4 × 10⁻⁶/K. The mean coefficient is 1.2 at 100 K, 3.6 at 200 K, 6.5 at 400 K, 7.2 at 500 K, 7.9 at 700 K, 8.4 at 1000 K and 8.6 at 1300 K, and averages 7.5 from 300 to 1000 K. The modes and the stiffness are kept as at 0 K, so a real crystal's coefficient usually rises further when hot.", "At 300 K the coefficient is the mean Grüneisen parameter, 0.83, times the heat capacity, 2.67 J/(K cm³), over three times the bulk modulus, 138.4 GPa by Reuss's bound, all at the volume that zero-point motion gives at 0 K. The first two multiply to the thermal pressure coefficient, by which the pressure rises at fixed volume: 2.23 MPa/K.", "The lowest third of the modes, at 265 cm⁻¹ on average and with 64% of their kinetic energy on O, have a Grüneisen parameter of 0.80, and add 2.6 × 10⁻⁶/K to the mean coefficient. For the middle third (517 cm⁻¹, 59% on O) those are 0.84 and 1.9, and for the highest (1165 cm⁻¹, 44% on O) 0.94 and 0.9.", "Zero-point motion changes the static crystal's volume by +0.99%, and warming to 300 K by a further +0.22%. That takes the bulk modulus from the static crystal's 142.4 GPa to 137.5. The heat capacity at 300 K is 14.5 J/(K·mol of atoms) at constant volume, and 14.6 at constant pressure."]}, "run_times": {"this_calculation": ["The learned potential PET-OMat, relaxation (36 atoms): 17 s on 4 vCPUs (AMD EPYC).", "The learned potential PET-OMat, relaxation, and quasi-harmonic phonons in supercells (36-atom unit cell): 2.5 min on 16 vCPUs (AMD EPYC).", "Together these used 41 vCPU-minutes."]}}